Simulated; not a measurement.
{"formula": "NiMnP2O7", "space_group": "C2", "property": "relaxed structure and formation energy", "method": {"name": "r²SCAN+U (U = 2.4 eV on Ni and 1.7 eV on Mn)", "program": "dft", "known_error": "On oxides and halides with a U in our tests, it missed measured formation enthalpies by 0.03 eV per atom and volumes by 1% on average. Its competing phases and elements may have used one too. Put on one zero, their energies agreed within 0.13 meV per atom in nine of ten, but about one magnetic run in fifty ended in another state."}, "notes": ["A learned potential took the relaxation's first steps, and DFT finished it. No distortion of lower symmetry was looked for, except any that an order of spins or orbitals brings, so the crystal may be unstable against one.", "The hull is built from a list of measured and predicted phases of these elements, in the same method. Most of those were relaxed by a learned potential and then loosely by DFT, which in a few left the potential's cell as it was.", "The energies of the metals with a U, and of O₂, F₂ and Cl₂, each have a shift that is fitted to measured formation enthalpies.", "A label such as O1 counts that element's sites, in the structure's order.", "The formation energy is relative to Ni's fitted energy, Mn's fitted energy, black P (measured enthalpies usually start from red P or else from white P, which lies higher) and O₂'s fitted energy.", "Our list of phases has no other structure of this formula, so none was compared.", "The relaxed crystal is itself among the listed phases, one from the Materials Project.", "Its gap is called direct or indirect in the zone of the magnetic cell, which is twice as large as the crystal's primitive cell and folds its bands.", "In our tests on oxides, the gap in r²SCAN with a U missed measured ones by 0.5 eV on average, and was about as often too wide as too narrow.", "r²SCAN+U can choose the wrong magnetic order, or give one to a crystal that really has none."], "structure": {"cell": {"a": 6.536, "b": 8.378, "c": 4.507, "beta": 102.61}, "sites": [["Ni", "2a", 0, 0, 0], ["Mn", "2a", 0, 0.3781, 0], ["P", "4c", 0.2157, 0.6757, 0.4094], ["O", "2b", 0, 0.6331, 0.5], ["O", "4c", 0.1265, 0.1837, 0.2872], ["O", "4c", 0.2023, 0.8316, 0.2365], ["O", "4c", 0.2461, 0.5313, 0.2155]], "relaxed_in": "r²SCAN+U (U = 2.4 eV on Ni and 1.7 eV on Mn)", "before_relaxation": {"source": "a calculated one from the Materials Project", "space_group": "C2", "cell": {"a": 6.599, "b": 8.482, "c": 4.548, "beta": 102.69}, "sites": [["Ni", "2a", 0, 0, 0], ["Mn", "2a", 0, 0.3772, 0], ["P", "4c", 0.2155, 0.6769, 0.4082], ["O", "2b", 0, 0.6376, 0.5], ["O", "4c", 0.1265, 0.1834, 0.2884], ["O", "4c", 0.2042, 0.8321, 0.2353], ["O", "4c", 0.2436, 0.5324, 0.2146]]}}, "values": {"formation_energy_eV_per_atom": -2.279, "energy_above_hull_meV_per_atom": 0, "band_gap_eV": 3.54, "gap_is_direct": true, "least_direct_gap_eV": 3.54, "density_g_per_cm3": 3.97, "volume_Å3_per_atom": 10.95, "magnetic_order": "antiferromagnetic", "kind_of_order_is_decided_in_this_method": true, "net_moment_μB_per_formula_unit": 0.0, "dimensions_of_bonding": 3, "is_polar": true, "nearest_neighbours_Å": {"P–O": 1.51, "Ni–O": 2.06, "Mn–O": 2.12}, "neighbours": {"Ni": "6 O (4 at 2.06 and 2 at 2.11 Å) [NiO₆ octahedron, angles 81 to 109°]", "Mn": "6 O (2 at 2.12, 2 at 2.13 and 2 at 2.45 Å)", "P": "4 O at 1.51 to 1.59 Å", "O1": "2 P at 1.59 Å (154° apart)", "O2 and O4": "1 P at 1.52 to 1.53 Å, 1 Ni at 2.06 to 2.11 Å and 1 Mn at 2.12 to 2.13 Å", "O3": "1 P at 1.51 Å, 1 Ni at 2.06 Å (P–O–Ni 145°) and 1 Mn at 2.45 Å"}, "shortest_distances_of_other_pairs_Å": {"Ni–Mn": 3.17}, "lowest_mixture_of_other_formulas": [{"formula": "Mn2P2O7", "space_group": "C2/m", "share_of_atoms": 0.5, "formation_energy_eV_per_atom": -2.459}, {"formula": "Ni2P2O7", "space_group": "P2_1/c", "share_of_atoms": 0.5, "formation_energy_eV_per_atom": -2.1, "structure_is_from": "the Materials Project"}], "energy_above_that_mixture_meV_per_atom": 0}, "notes_on_the_results": {"notes": ["Through its 6 O, Ni shares edges with 3 Mn, and corners with 6 P. Through its 6 O, Mn shares edges with 3 Ni, and corners with 6 P. Through its 4 O, P shares corners with 3 Ni, 3 Mn and 1 P (P–O–P 154°).", "Occupations of the d shells' natural orbitals, out of 1 for each spin, with U = 1.7 eV on Mn and 2.4 eV on Ni: Ni, majority 1.00 × 5 and minority 1.00 × 3, 0.11 × 2; Mn, majority 1.00 × 3, 0.99 × 2 and minority 0.09, 0.05, 0.03 × 2, 0.02."]}, "run_times": {"relaxation_and_ground_state": ["r²SCAN+U single point, 12 runs (spin-polarised): from 9 s (11 atoms, 96 k-points, light settings) to 20 s (22 atoms, 48 k-points, light settings) on 4 vCPUs (AMD EPYC), summing to 3.0 min.", "r²SCAN+U single point, 7 runs (spin-polarised): from 7 s (22 atoms, 40 k-points, light settings) to 27 s (11 atoms, 324 k-points) on 16 vCPUs, summing to 1.8 min.", "r²SCAN+U relaxation (11 atoms, 80 k-points, spin-polarised, 6 steps): 13 s on 16 vCPUs (AMD EPYC).", "r²SCAN+U single point with band energies, 2 runs (22 atoms, 162 k-points, spin-polarised): 29 s (bands at 33 k-points) and 49 s (bands at 110 k-points) on 16 vCPUs (AMD EPYC).", "Together these used 64 vCPU-minutes."]}}